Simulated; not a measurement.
{"material": "amorphous Hf₀.₇Ta₀.₃O₂.₁₅ on SiGe₃", "family": "amorphous insulators on silicon, germanium and other cubic channels", "design": {"channel": "SiGe3", "host": "Hf", "guest": "Ta", "share": 0.3, "nitrogen": 0}, "what": "one periodic stack of amorphous Hf₀.₇Ta₀.₃O₂.₁₅ and SiGe₃(001), with two interfaces", "formula": "Hf28Ta12Ge64O102Si24", "method": "A stack is periodic, with two abrupt interfaces on SiGe₃(001), and has no native oxide, interlayer, hydrogen or fixed charge. The insulator has just enough extra anions to take the electrons of the faces' cut bonds. The channel is an unstrained, ordered cell of eight atoms, and not a random alloy. The insulator was melted and quenched between the faces by the learned potential PET-MAD, with every mass set to 25 u, under restraints that keep the channel whole, its back bonds free of anions, the anions apart and the film unpolarised. Then r²SCAN relaxed it for up to about eight steps at one k-point, with the channel's inner planes held, and lined up the two sides by the potentials at their atoms. The insulator's edges are medians over 6 cells of the glass alone, which PET-MAD quenched and r²SCAN relaxed. They are from PBE0 with 1/ε∞ of exact exchange, in one snapshot of PET-MAD's zero-point and 300 K vibrations. The channel's edges are HSE06's at r²SCAN's lattice, with the valence edge raised as spin–orbit coupling raises r²SCAN's. The code is our DFT code, but for the channel's lattice and spin–orbit shift and the glass's ε∞, which are VASP's.", "check_against_measurements": {"summary": "This method failed its check, against internal photoemission from one group on 12 channels and photoemission from seven groups on silicon. Between channels, a change in the insulator's conduction edge over the channel's valence edge was 0.68 eV off (root mean square), where 0.5 was allowed and predicting no change gives 0.70. A change of insulator was 0.69 eV off for electrons, against 0.64, and 0.87 for holes, against 0.92. Without silica, both were about twice as far off as predicting no change. Against internal photoemission, the conduction edges of insulators other than silica lay 0.5 eV too low on silicon, on average, and 0.5 eV too high on germanium. Barriers for holes were 0.7 eV too high on average, and Al₂O₃'s and HfO₂'s on silicon 0.9 to 2.3 eV too high. Nine of the alloy channels weren't compared, SiGe among them. The channel's gap, which the barrier for electrons subtracts, is unchecked, as are the density, the permittivity and the bonds.", "properties": {}}, "caveats": ["The potential feels no long-range field, and it sets where the ions near the interface end up, and so the interface's dipole. Melting eight pairs again in r²SCAN moved their mean barriers by up to 0.7 eV, and the standard errors leave that out.", "A stack has a gap if r²SCAN gives it over 0.3 eV at its one k-point. The others are averaged in, and the mean is unsound if they are the majority.", "By our own rule, a cell is partly crystallised if its cations' strongest Bragg peak is over half a perfect crystal's. Glassy ones have 0.15 to 0.4 of it, and some lie between.", "The hybrid's gaps of these glasses can miss those of real films by about 2 eV either way. Silica's is 9.9 eV against a measured 8.9 (Afanas'ev and Stesmans, 2000)."], "this_stack": {"electron_barrier_ev": 1.837, "hole_barrier_ev": 3.108, "r2scan_gap_at_one_k_point_ev": 1.113}, "mean_of_all_stacks": {"electron_barrier_ev": 1.61, "hole_barrier_ev": 3.33, "percent_with_a_gap": 90.0}, "partly_crystallised": false, "strongest_bragg_peak_of_the_cations": 0.379, "mean_atom_of_the_channel_faces": {"bonds_to_insulator_anions": 2.062, "bonds_to_insulator_cations": 0.0, "bonds_along_the_face": 0.0, "share_with_under_four_bonds": 0.0}, "largest_force_left_ev_angstrom": 0.295, "quench_ps": 13.8, "structure_from_learned_potential": {"lattice_angstrom": [[11.229, 0.0, 0.0], [0.0, 11.229, 0.0], [0.0, 0.0, 32.251]], "sites_fractional": [["Ge", 0.0256, 0.0172, 0.4295], ["Ge", 0.2263, 0.2343, 0.4369], ["Ge", 0.9809, 0.4766, 0.4353], ["Ge", 0.2708, 0.7766, 0.4349], ["Ge", 0.4836, 0.9882, 0.447], ["Ge", 0.7716, 0.2639, 0.4285], ["Ge", 0.5276, 0.5218, 0.4347], ["Ge", 0.7339, 0.7343, 0.436], ["Ge", 0.3764, 0.1222, 0.3966], ["Ge", 0.3763, 0.626, 0.3931], ["Ge", 0.8804, 0.1233, 0.387], ["Ge", 0.8735, 0.6227, 0.3923], ["Si", 0.1244, 0.3753, 0.3915], ["Si", 0.1368, 0.8794, 0.3884], ["Si", 0.6284, 0.3793, 0.3902], ["Si", 0.6237, 0.8832, 0.3967], ["Si", 0.256, 0.0046, 0.3484], ["Si", 0.2502, 0.5, 0.3504], ["Si", 0.7466, 0.9969, 0.3499], ["Si", 0.7511, 0.5004, 0.348], ["Ge", 0.005, 0.2538, 0.3467], ["Ge", 0.0021, 0.7517, 0.3499], ["Ge", 0.4991, 0.2506, 0.3508], ["Ge", 0.5029, 0.7562, 0.3505], ["Ge", 0.1264, 0.1236, 0.3047], ["Ge", 0.3736, 0.3764, 0.3047], ["Ge", 0.1264, 0.6236, 0.3047], ["Ge", 0.3736, 0.8764, 0.3047], ["Ge", 0.6264, 0.1236, 0.3047], ["Ge", 0.8736, 0.3764, 0.3047], ["Ge", 0.6264, 0.6236, 0.3047], ["Ge", 0.8736, 0.8764, 0.3047], ["Ge", 0.0014, 0.9986, 0.2602], ["Ge", 0.2486, 0.2514, 0.2602], ["Ge", 0.0014, 0.4986, 0.2602], ["Ge", 0.2486, 0.7514, 0.2602], ["Ge", 0.5014, 0.9986, 0.2602], ["Ge", 0.7486, 0.2514, 0.2602], ["Ge", 0.5014, 0.4986, 0.2602], ["Ge", 0.7486, 0.7514, 0.2602], ["Ge", 0.3736, 0.1236, 0.2166], ["Ge", 0.3736, 0.6236, 0.2166], ["Ge", 0.8736, 0.1236, 0.2166], ["Ge", 0.8736, 0.6236, 0.2166], ["Si", 0.1264, 0.3764, 0.2166], ["Si", 0.1264, 0.8764, 0.2166], ["Si", 0.6264, 0.3764, 0.2166], ["Si", 0.6264, 0.8764, 0.2166], ["Si", 0.2486, 0.9986, 0.1741], ["Si", 0.2486, 0.4986, 0.1741], ["Si", 0.7486, 0.9986, 0.1741], ["Si", 0.7486, 0.4986, 0.1741], ["Ge", 0.0014, 0.2514, 0.1741], ["Ge", 0.0014, 0.7514, 0.1741], ["Ge", 0.5014, 0.2514, 0.1741], ["Ge", 0.5014, 0.7514, 0.1741], ["Ge", 0.1264, 0.1236, 0.1306], ["Ge", 0.3736, 0.3764, 0.1306], ["Ge", 0.1264, 0.6236, 0.1306], ["Ge", 0.3736, 0.8764, 0.1306], ["Ge", 0.6264, 0.1236, 0.1306], ["Ge", 0.8736, 0.3764, 0.1306], ["Ge", 0.6264, 0.6236, 0.1306], ["Ge", 0.8736, 0.8764, 0.1306], ["Ge", 0.0046, 0.9966, 0.0873], ["Ge", 0.2548, 0.249, 0.0877], ["Ge", 0.0024, 0.5005, 0.0863], ["Ge", 0.2518, 0.756, 0.0823], ["Ge", 0.4988, 0.0022, 0.0837], ["Ge", 0.7469, 0.2512, 0.084], ["Ge", 0.5059, 0.5003, 0.083], ["Ge", 0.7502, 0.7494, 0.0867], ["Ge", 0.3543, 0.1148, 0.0397], ["Ge", 0.3813, 0.6309, 0.0372], ["Ge", 0.8677, 0.108, 0.0444], ["Ge", 0.8747, 0.6215, 0.0431], ["Si", 0.1442, 0.3888, 0.0468], ["Si", 0.1412, 0.902, 0.04], ["Si", 0.6388, 0.3827, 0.0371], ["Si", 0.6366, 0.8801, 0.0431], ["Si", 0.1942, 0.0375, 0.9776], ["Si", 0.2798, 0.4808, 0.9971], ["Si", 0.7784, 0.9631, 0.996], ["Si", 0.7465, 0.5277, 0.9921], ["Ge", 0.0179, 0.2414, 0.0182], ["Ge", 0.9949, 0.774, 0.0099], ["Ge", 0.4763, 0.2687, 0.0048], ["Ge", 0.5401, 0.7426, 0.9958], ["O", 0.0662, 0.7036, 0.9668], ["Hf", 0.7206, 0.1058, 0.6312], ["O", 0.6501, 0.1764, 0.6868], ["O", 0.5077, 0.0849, 0.6282], ["Ta", 0.1408, 0.32, 0.7944], ["O", 0.0883, 0.9219, 0.5442], ["Ta", 0.0705, 0.9445, 0.8909], ["Hf", 0.5101, 0.6079, 0.678], ["Hf", 0.8029, 0.8979, 0.8181], ["O", 0.6664, 0.2877, 0.6207], ["O", 0.3668, 0.5191, 0.7028], ["O", 0.8281, 0.4035, 0.6934], ["O", 0.9773, 0.9643, 0.4768], ["O", 0.2341, 0.7154, 0.5718], ["Hf", 0.6502, 0.6519, 0.8238], ["O", 0.6898, 0.0037, 0.7808], ["Hf", 0.6125, 0.4059, 0.5793], ["O", 0.2945, 0.4478, 0.6264], ["O", 0.6825, 0.512, 0.87], ["Hf", 0.3666, 0.3863, 0.5215], ["O", 0.4705, 0.304, 0.6992], ["O", 0.5105, 0.0425, 0.4975], ["O", 0.0421, 0.0157, 0.6963], ["O", 0.4608, 0.5167, 0.5648], ["Ta", 0.3287, 0.5801, 0.5941], ["O", 0.0048, 0.5882, 0.8913], ["Ta", 0.9821, 0.6486, 0.7892], ["Ta", 0.0041, 0.2578, 0.9275], ["Hf", 0.9954, 0.3865, 0.7082], ["O", 0.1222, 0.1245, 0.4576], ["O", 0.8087, 0.5165, 0.9469], ["O", 0.6946, 0.7765, 0.7806], ["Hf", 0.4721, 0.0813, 0.5565], ["O", 0.929, 0.8931, 0.8719], ["Ta", 0.4346, 0.1316, 0.9135], ["Hf", 0.0533, 0.0978, 0.5262], ["O", 0.1578, 0.7948, 0.8919], ["O", 0.7138, 0.793, 0.8626], ["O", 0.2344, 0.5306, 0.9518], ["O", 0.9213, 0.0498, 0.8019], ["O", 0.1818, 0.1495, 0.7883], ["O", 0.6698, 0.098, 0.568], ["O", 0.5592, 0.7984, 0.9451], ["Hf", 0.652, 0.8984, 0.7283], ["O", 0.0695, 0.7956, 0.67], ["O", 0.7221, 0.1686, 0.47], ["Hf", 0.6425, 0.9043, 0.9063], ["O", 0.9293, 0.3072, 0.9765], ["O", 0.8639, 0.3774, 0.4491], ["O", 0.8749, 0.3198, 0.8936], ["O", 0.0803, 0.1591, 0.5816], ["O", 0.0472, 0.5206, 0.4813], ["Hf", 0.2383, 0.9129, 0.5769], ["Hf", 0.8698, 0.1731, 0.8452], ["O", 0.4562, 0.4289, 0.8827], ["O", 0.3083, 0.2261, 0.8967], ["O", 0.1796, 0.0108, 0.8531], ["O", 0.5923, 0.4929, 0.7196], ["O", 0.8985, 0.9693, 0.6303], ["Hf", 0.8492, 0.4988, 0.8869], ["O", 0.4693, 0.2746, 0.5552], ["O", 0.2949, 0.0624, 0.549], ["O", 0.8819, 0.034, 0.5429], ["Hf", 0.2062, 0.8993, 0.6905], ["O", 0.2681, 0.3537, 0.7476], ["O", 0.8073, 0.7925, 0.4782], ["O", 0.585, 0.4852, 0.64], ["O", 0.1381, 0.4856, 0.6908], ["O", 0.9862, 0.1131, 0.896], ["O", 0.3762, 0.8748, 0.4576], ["Ta", 0.1347, 0.6474, 0.9179], ["O", 0.0565, 0.4502, 0.7685], ["O", 0.7278, 0.2604, 0.8254], ["O", 0.1123, 0.1672, 0.9752], ["O", 0.8798, 0.8634, 0.9863], ["O", 0.4255, 0.0571, 0.8106], ["O", 0.6275, 0.6289, 0.4556], ["Hf", 0.9067, 0.8565, 0.5239], ["O", 0.4648, 0.4535, 0.4785], ["O", 0.0968, 0.2767, 0.6684], ["O", 0.7311, 0.0372, 0.8575], ["O", 0.9357, 0.2292, 0.5133], ["Hf", 0.0357, 0.1224, 0.6385], ["O", 0.9785, 0.7033, 0.5431], ["O", 0.2355, 0.3843, 0.8354], ["O", 0.0085, 0.2749, 0.8278], ["O", 0.6605, 0.9444, 0.6617], ["O", 0.5707, 0.5006, 0.8001], ["O", 0.9459, 0.8078, 0.795], ["Hf", 0.1227, 0.6306, 0.5214], ["O", 0.5406, 0.2023, 0.8701], ["Hf", 0.4563, 0.4239, 0.7548], ["Hf", 0.2906, 0.4054, 0.8944], ["Hf", 0.0407, 0.0728, 0.7552], ["Hf", 0.5918, 0.1239, 0.8136], ["O", 0.7183, 0.3233, 0.5391], ["Hf", 0.3259, 0.6681, 0.8277], ["Ta", 0.2761, 0.9961, 0.8046], ["O", 0.7646, 0.8183, 0.5624], ["O", 0.5515, 0.7679, 0.7018], ["Ta", 0.7461, 0.6922, 0.5972], ["O", 0.9884, 0.634, 0.7334], ["O", 0.4938, 0.9846, 0.8923], ["O", 0.7223, 0.998, 0.9517], ["O", 0.01, 0.2396, 0.7439], ["O", 0.3063, 0.8378, 0.8135], ["O", 0.8497, 0.7111, 0.6431], ["O", 0.3521, 0.5629, 0.779], ["Hf", 0.5046, 0.8747, 0.6384], ["O", 0.3906, 0.6858, 0.6352], ["O", 0.2518, 0.7434, 0.7159], ["Ta", 0.7817, 0.1759, 0.5249], ["O", 0.8561, 0.5807, 0.8247], ["O", 0.6041, 0.7212, 0.6234], ["O", 0.6316, 0.613, 0.9904], ["O", 0.2674, 0.2871, 0.4858], ["O", 0.8306, 0.8873, 0.7178], ["O", 0.3168, 0.0466, 0.9511], ["O", 0.1136, 0.3666, 0.9146], ["O", 0.4344, 0.9075, 0.5821], ["Ta", 0.4685, 0.1262, 0.6853], ["Hf", 0.5818, 0.3756, 0.8453], ["O", 0.5149, 0.0284, 0.7295], ["O", 0.1482, 0.6506, 0.7985], ["O", 0.3054, 0.1696, 0.6809], ["O", 0.2589, 0.5883, 0.8789], ["O", 0.1973, 0.7278, 0.4793], ["O", 0.5209, 0.1997, 0.9569], ["O", 0.517, 0.2817, 0.791], ["O", 0.8733, 0.1869, 0.6414], ["O", 0.1003, 0.9603, 0.9486], ["Hf", 0.2701, 0.3511, 0.6811], ["Ta", 0.9161, 0.8496, 0.6689], ["O", 0.238, 0.4994, 0.5443], ["Hf", 0.6616, 0.359, 0.6797], ["O", 0.37, 0.3751, 0.9811], ["O", 0.1755, 0.9722, 0.6296], ["O", 0.3771, 0.9374, 0.6738], ["Hf", 0.2085, 0.59, 0.7362], ["O", 0.7279, 0.5449, 0.5727], ["O", 0.1946, 0.9607, 0.7523], ["O", 0.4923, 0.697, 0.8421]]}, "structure_after_r2scan": {"lattice_angstrom": [[11.229, 0.0, 0.0], [0.0, 11.229, 0.0], [0.0, 0.0, 32.251]], "sites_fractional": [["Ge", 0.019, 0.0127, 0.429], ["Ge", 0.2186, 0.2275, 0.4343], ["Ge", 0.9748, 0.4687, 0.4328], ["Ge", 0.2642, 0.7702, 0.4331], ["Ge", 0.4745, 0.9807, 0.444], ["Ge", 0.7669, 0.2592, 0.4294], ["Ge", 0.5239, 0.5178, 0.4329], ["Ge", 0.727, 0.73, 0.4333], ["Ge", 0.3713, 0.1189, 0.3956], ["Ge", 0.3713, 0.6208, 0.3924], ["Ge", 0.875, 0.1199, 0.3875], ["Ge", 0.8702, 0.6196, 0.3919], ["Si", 0.1198, 0.3705, 0.3904], ["Si", 0.1318, 0.8768, 0.3882], ["Si", 0.6262, 0.3748, 0.3904], ["Si", 0.6197, 0.8801, 0.3958], ["Si", 0.2525, 0.0014, 0.3475], ["Si", 0.2469, 0.4963, 0.3492], ["Si", 0.7435, 0.9943, 0.349], ["Si", 0.7489, 0.4971, 0.3476], ["Ge", 0.0005, 0.2492, 0.3461], ["Ge", 0.9993, 0.7487, 0.349], ["Ge", 0.497, 0.2482, 0.35], ["Ge", 0.4994, 0.7533, 0.3499], ["Ge", 0.1264, 0.1236, 0.3047], ["Ge", 0.3736, 0.3764, 0.3047], ["Ge", 0.1264, 0.6236, 0.3047], ["Ge", 0.3736, 0.8764, 0.3047], ["Ge", 0.6264, 0.1236, 0.3047], ["Ge", 0.8736, 0.3764, 0.3047], ["Ge", 0.6264, 0.6236, 0.3047], ["Ge", 0.8736, 0.8764, 0.3047], ["Ge", 0.0014, 0.9986, 0.2602], ["Ge", 0.2486, 0.2514, 0.2602], ["Ge", 0.0014, 0.4986, 0.2602], ["Ge", 0.2486, 0.7514, 0.2602], ["Ge", 0.5014, 0.9986, 0.2602], ["Ge", 0.7486, 0.2514, 0.2602], ["Ge", 0.5014, 0.4986, 0.2602], ["Ge", 0.7486, 0.7514, 0.2602], ["Ge", 0.3736, 0.1236, 0.2166], ["Ge", 0.3736, 0.6236, 0.2166], ["Ge", 0.8736, 0.1236, 0.2166], ["Ge", 0.8736, 0.6236, 0.2166], ["Si", 0.1264, 0.3764, 0.2166], ["Si", 0.1264, 0.8764, 0.2166], ["Si", 0.6264, 0.3764, 0.2166], ["Si", 0.6264, 0.8764, 0.2166], ["Si", 0.2486, 0.9986, 0.1741], ["Si", 0.2486, 0.4986, 0.1741], ["Si", 0.7486, 0.9986, 0.1741], ["Si", 0.7486, 0.4986, 0.1741], ["Ge", 0.0014, 0.2514, 0.1741], ["Ge", 0.0014, 0.7514, 0.1741], ["Ge", 0.5014, 0.2514, 0.1741], ["Ge", 0.5014, 0.7514, 0.1741], ["Ge", 0.1264, 0.1236, 0.1306], ["Ge", 0.3736, 0.3764, 0.1306], ["Ge", 0.1264, 0.6236, 0.1306], ["Ge", 0.3736, 0.8764, 0.1306], ["Ge", 0.6264, 0.1236, 0.1306], ["Ge", 0.8736, 0.3764, 0.1306], ["Ge", 0.6264, 0.6236, 0.1306], ["Ge", 0.8736, 0.8764, 0.1306], ["Ge", 0.0024, 0.9993, 0.0876], ["Ge", 0.2542, 0.2488, 0.0878], ["Ge", 0.0017, 0.4988, 0.0862], ["Ge", 0.2501, 0.7586, 0.0821], ["Ge", 0.4987, 0.0033, 0.085], ["Ge", 0.7463, 0.2503, 0.0848], ["Ge", 0.5006, 0.5023, 0.0834], ["Ge", 0.7521, 0.7462, 0.0863], ["Ge", 0.3487, 0.1067, 0.0409], ["Ge", 0.3733, 0.6312, 0.0359], ["Ge", 0.8643, 0.1066, 0.0435], ["Ge", 0.8708, 0.6125, 0.0409], ["Si", 0.1401, 0.384, 0.0454], ["Si", 0.1357, 0.9045, 0.0395], ["Si", 0.6288, 0.3768, 0.0392], ["Si", 0.6345, 0.8794, 0.0444], ["Si", 0.1747, 0.0211, 0.975], ["Si", 0.2745, 0.4764, 0.9964], ["Si", 0.7775, 0.9566, 0.9967], ["Si", 0.7272, 0.5168, 0.9944], ["Ge", 0.0137, 0.2375, 0.0164], ["Ge", 0.9931, 0.7697, 0.0119], ["Ge", 0.4684, 0.2619, 0.0083], ["Ge", 0.5353, 0.7443, 0.9979], ["O", 0.0884, 0.7066, 0.9717], ["Hf", 0.6894, 0.0958, 0.6275], ["O", 0.6237, 0.1587, 0.6854], ["O", 0.4838, 0.0771, 0.6243], ["Ta", 0.123, 0.3117, 0.7933], ["O", 0.073, 0.9075, 0.5423], ["Ta", 0.0444, 0.9318, 0.8871], ["Hf", 0.489, 0.5961, 0.678], ["Hf", 0.7697, 0.8879, 0.815], ["O", 0.6244, 0.2754, 0.6209], ["O", 0.3435, 0.5066, 0.7016], ["O", 0.7978, 0.3698, 0.692], ["O", 0.9683, 0.9623, 0.4764], ["O", 0.2203, 0.7027, 0.5698], ["Hf", 0.5915, 0.658, 0.8268], ["O", 0.6534, 0.999, 0.7819], ["Hf", 0.6023, 0.4011, 0.5798], ["O", 0.2714, 0.4383, 0.6254], ["O", 0.6718, 0.5161, 0.8644], ["Hf", 0.3607, 0.3799, 0.5183], ["O", 0.4452, 0.2886, 0.6996], ["O", 0.4943, 0.0371, 0.4947], ["O", 0.0019, 0.023, 0.6934], ["O", 0.4494, 0.5054, 0.5647], ["Ta", 0.3127, 0.5658, 0.5919], ["O", 0.9613, 0.5913, 0.9094], ["Ta", 0.9513, 0.6123, 0.7861], ["Ta", 0.9905, 0.2463, 0.9257], ["Hf", 0.9607, 0.3972, 0.7109], ["O", 0.1153, 0.1197, 0.4565], ["O", 0.7706, 0.4854, 0.9483], ["O", 0.635, 0.7739, 0.7817], ["Hf", 0.4509, 0.0737, 0.5531], ["O", 0.9017, 0.8826, 0.8679], ["Ta", 0.4189, 0.1263, 0.9167], ["Hf", 0.0488, 0.0862, 0.5261], ["O", 0.1274, 0.7769, 0.8873], ["O", 0.6804, 0.7892, 0.8617], ["O", 0.2267, 0.517, 0.9496], ["O", 0.8959, 0.0375, 0.7982], ["O", 0.1616, 0.1423, 0.7845], ["O", 0.6488, 0.085, 0.5652], ["O", 0.554, 0.8009, 0.9471], ["Hf", 0.6068, 0.8943, 0.7291], ["O", 0.0264, 0.794, 0.6921], ["O", 0.7189, 0.1661, 0.472], ["Hf", 0.6352, 0.9062, 0.9077], ["O", 0.9235, 0.302, 0.9749], ["O", 0.8603, 0.3711, 0.4498], ["O", 0.8539, 0.3022, 0.8936], ["O", 0.0702, 0.1376, 0.5839], ["O", 0.0454, 0.5105, 0.4783], ["Hf", 0.2212, 0.8943, 0.5746], ["Hf", 0.8489, 0.1638, 0.844], ["O", 0.4372, 0.4312, 0.882], ["O", 0.2904, 0.2228, 0.9024], ["O", 0.1519, 0.9929, 0.8479], ["O", 0.5643, 0.4791, 0.7205], ["O", 0.8543, 0.981, 0.636], ["Hf", 0.8298, 0.4826, 0.8893], ["O", 0.4538, 0.2631, 0.5518], ["O", 0.2714, 0.0506, 0.5461], ["O", 0.8717, 0.0236, 0.5435], ["Hf", 0.1842, 0.8886, 0.6887], ["O", 0.2452, 0.3397, 0.7447], ["O", 0.7977, 0.7895, 0.4761], ["O", 0.5679, 0.4783, 0.6405], ["O", 0.1103, 0.4848, 0.6901], ["O", 0.9688, 0.1004, 0.8936], ["O", 0.3733, 0.8635, 0.4556], ["Ta", 0.1122, 0.6369, 0.9201], ["O", 0.0555, 0.4536, 0.7698], ["O", 0.7063, 0.2539, 0.8258], ["O", 0.0995, 0.1546, 0.9729], ["O", 0.8767, 0.8551, 0.9863], ["O", 0.3974, 0.0542, 0.8137], ["O", 0.6211, 0.6264, 0.4539], ["Hf", 0.8945, 0.8479, 0.5225], ["O", 0.464, 0.4495, 0.4775], ["O", 0.0599, 0.2775, 0.6675], ["O", 0.7127, 0.0316, 0.8576], ["O", 0.932, 0.2198, 0.5157], ["Hf", 0.989, 0.1317, 0.6362], ["O", 0.9673, 0.6926, 0.5395], ["O", 0.2282, 0.3607, 0.8334], ["O", 0.9917, 0.2612, 0.8263], ["O", 0.6244, 0.9353, 0.6626], ["O", 0.5345, 0.4998, 0.8006], ["O", 0.88, 0.7592, 0.7951], ["Hf", 0.1128, 0.622, 0.5184], ["O", 0.5183, 0.2046, 0.8722], ["Hf", 0.4276, 0.4115, 0.7549], ["Hf", 0.2724, 0.3979, 0.8929], ["Hf", 0.0144, 0.0758, 0.7524], ["Hf", 0.5646, 0.1189, 0.8173], ["O", 0.7121, 0.3154, 0.5425], ["Hf", 0.2736, 0.6636, 0.825], ["Ta", 0.2525, 0.9901, 0.8005], ["O", 0.7543, 0.8081, 0.562], ["O", 0.5206, 0.7574, 0.7012], ["Ta", 0.7379, 0.6883, 0.5993], ["O", 0.9026, 0.5686, 0.7336], ["O", 0.4857, 0.9847, 0.8937], ["O", 0.7245, 0.9955, 0.9521], ["O", 0.9873, 0.2458, 0.7448], ["O", 0.2844, 0.8311, 0.8052], ["O", 0.8364, 0.7241, 0.6456], ["O", 0.3188, 0.5551, 0.7791], ["Hf", 0.4796, 0.8585, 0.6362], ["O", 0.3768, 0.6736, 0.6325], ["O", 0.2464, 0.7338, 0.7068], ["Ta", 0.7763, 0.1688, 0.5271], ["O", 0.8937, 0.5249, 0.8314], ["O", 0.5926, 0.7136, 0.6237], ["O", 0.623, 0.614, 0.9918], ["O", 0.2636, 0.2819, 0.4826], ["O", 0.7897, 0.8856, 0.7229], ["O", 0.3018, 0.0327, 0.9513], ["O", 0.0895, 0.3621, 0.9097], ["O", 0.4141, 0.8959, 0.5796], ["Ta", 0.4396, 0.1123, 0.6818], ["Hf", 0.5629, 0.375, 0.8446], ["O", 0.474, 0.0232, 0.7302], ["O", 0.1146, 0.6669, 0.7858], ["O", 0.2773, 0.1623, 0.6747], ["O", 0.2088, 0.5681, 0.8735], ["O", 0.1886, 0.7241, 0.478], ["O", 0.5082, 0.1887, 0.9596], ["O", 0.4948, 0.2764, 0.7924], ["O", 0.8377, 0.1969, 0.6209], ["O", 0.084, 0.9473, 0.9441], ["Hf", 0.2353, 0.3402, 0.679], ["Ta", 0.8847, 0.8624, 0.6764], ["O", 0.2295, 0.4901, 0.5415], ["Hf", 0.6281, 0.3423, 0.68], ["O", 0.3687, 0.372, 0.9839], ["O", 0.1488, 0.9224, 0.6285], ["O", 0.3564, 0.935, 0.6715], ["Hf", 0.1964, 0.587, 0.7313], ["O", 0.7245, 0.5356, 0.5785], ["O", 0.1657, 0.9587, 0.7478], ["O", 0.4358, 0.6904, 0.8462]]}, "definitions": "The barrier for holes is the channel's valence edge less the insulator's, and that for electrons is the insulator's conduction edge less the channel's. By our own rule, the glass's valence edge passes over one filled level for every 20 anions, which in oxides usually puts it 0.2 to 0.7 eV under the highest, and with nitrogen can put it further. Its conduction edge passes over up to as many empty levels that are spread over fewer than ten atoms.", "run_times": ["r²SCAN and HSE06 on the channel's crystal in our DFT code (8 atoms): 227 s on 16 vCPUs (AMD EPYC).", "melt, quench and vibrations of the glass with PET-MAD, 6 runs (104 atoms): 1,465 to 3,469 s each on 4 vCPUs (AMD EPYC, Intel Xeon).", "r²SCAN relaxation of the glass in our DFT code, 6 runs (104 atoms): 164 to 480 s each on 16 vCPUs (AMD EPYC).", "levels of the glass in our DFT code, once with HSE06 and twice with dielectric-dependent PBE0, 6 runs (104 atoms): 425 to 805 s each on 16 vCPUs (AMD EPYC, Intel Xeon).", "melt and quench of the insulator on the channel with PET-MAD, 10 runs (230 atoms): 568 to 1,726 s each on 16 vCPUs (AMD EPYC, Intel Xeon).", "r²SCAN relaxation of the stack in our DFT code, 10 runs (230 atoms): 247 to 760 s each on 16 vCPUs (Intel Xeon)."]}